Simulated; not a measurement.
{"formula": "CoPS3", "space_group": "C2/m", "property": "the elastic constants, and the bulk, shear and Young's moduli, in a hybrid", "method": {"name": "small strains in a hybrid, starting from the crystal as relaxed in B3LYP", "program": "dft", "run_in": "B3LYP", "as_run": ["The DFT code strained the relaxed crystal in B3LYP. Its stresses aren't corrected for its coarse k-mesh, since we make no such correction for a magnetic insulator."], "by_quantity": ["elastic constant C₁₁, elastic constant C₁₂, elastic constant C₁₃, elastic constant C₃₃, elastic constant C₄₄, elastic constant C₆₆: B3LYP; from a calculation that gave no moduli"], "in_general": "The crystal is strained slightly along each independent direction, in the hybrid that relaxed it and its own magnetic order. Each cell's atoms are relaxed on a coarse k-mesh, and r²SCAN's change of stress on a fine one corrects for that, except in a magnetic or correlated insulator, or where a strain nearly closes r²SCAN's gap. The moduli are Hill's means at 0 K. The DFT code relaxes the crystal and each strained cell's atoms, and gives the stresses. Our own scripts combine them and fit the constants."}, "notes": ["The DFT code strained the relaxed crystal in B3LYP. Its stresses aren't corrected for its coarse k-mesh, since we make no such correction for a magnetic insulator."], "caution": "Some of these results are doubtful; see the notes after them.", "structure": {"cell": {"a": 6.036, "b": 10.466, "c": 11.159, "beta": 103.39}, "sites": [["Co", "4g", 0, 0.1668, 0], ["P", "4i", 0.4569, 0, 0.8994], ["S", "4i", 0.2318, 0, 0.1446], ["S", "8j", 0.273, 0.1649, 0.8554]], "relaxed_in": "B3LYP", "starting_structure": "a calculated one from the Materials Project"}, "values": {"bulk_modulus_in_GPa": null, "shear_modulus_in_GPa": null, "Young's_modulus_in_GPa": null}, "notes_on_the_results": {"notes": ["Elastic constants in GPa (atoms relaxed under strains of about 1%, x along a and y in the plane of a and b): C₁₁ = 69.5, C₁₂ = 21.1, C₁₃ = 0.0, C₂₂ = 69.9, C₂₃ = 0.1, C₃₃ = 0.0, C₄₄ = 0.0, C₅₅ = 0.0, C₆₆ = 24.3, C₁₅ = 0.0, C₂₅ = 0.0, C₃₅ = 0.0, C₄₆ = 0.0.", "No moduli are given, since the strain ε₃ costs too little to tell whether the crystal is mechanically stable."], "on_the_method": {"caveats": ["Its layers, chains or molecules are all but unbound in this functional, so its volume probably depends on where the relaxation stopped."]}}, "run_times": {"this_calculation": ["B3LYP relaxation in a fixed cell for the elastic constants, 9 runs (20 atoms, 9 k-points, spin-polarised): from 29 s (1 step) to 3.5 min (5 steps) on 16 vCPUs, summing to 16 min."]}}